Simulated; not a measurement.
{"formula": "Ti2GaN", "space_group": "P6_3/mmc", "property": "core-level shift in X-ray photoemission", "of": {"line": "Ti 2p", "reference": "titanium, in space group 194"}, "method": {"name": "r²SCAN without spin–orbit coupling, with a core electron lifted to the Fermi level on one atom in a supercell of 72 atoms, and the valence electrons relaxed (ΔSCF). Our own script subtracts the reference crystal's result", "program": "VASP 6.6.1", "known_error": "In our tests on 43 lines of metals it missed the measured shifts by 0.3 eV on average, and Pd's and Pt's in intermetallics were about 0.6 too high."}, "notes": ["A positive shift is a higher binding energy than the reference's. The initial-state part is from the level's depth in the ground state, and the screening part is positive where the hole is screened less well than in the reference. Satellites, vibrations and surfaces are left out.", "The level's depth is from the crystal's own cell, and the screening part from two runs of the supercell with the same settings, with the hole and without. There the hole's atom is a species of its own, and the others may have softer PAW files.", "The reference was calculated at its measured structure."], "values": {"binding_energy_from_the_fermi_level_eV": 454.14, "binding_energy_shift_eV": 0.34, "initial_state_part_eV": 0.28, "screening_part_eV": 0.05, "counted_from": "the Fermi level", "reference_counted_from": "the Fermi level"}, "structure": {"cell": {"a": 2.998, "c": 13.253}, "sites": [["Ti", "4f", "1/3", "2/3", 0.5869], ["Ga", "2c", "1/3", "2/3", 0.25], ["N", "2a", 0, 0, 0]], "relaxed_in": "r²SCAN", "starting_structure": "a calculated one from the Materials Project"}, "ground_state": {"method": "r²SCAN", "program": "our DFT code", "energy_above_hull_meV_per_atom": 0, "magnetic_order": "none"}, "run_times": {"this_property": ["VASP, r²SCAN ground state with its core levels, 2 runs: 37 s (2 atoms, 6,776 k-points) and 1.8 min (8 atoms, 1,156 k-points) on 16 vCPUs (AMD EPYC).", "VASP, r²SCAN ΔSCF core-level binding energy from a ground state and a core-hole run, 2 runs: 8.3 min (36 atoms, 4×4×4 k-mesh) and 22 min (72 atoms, 48 k-points) on 16 vCPUs.", "Together these used 8.8 vCPU-hours.", "Its runs, timed or not, include those on its reference."]}}